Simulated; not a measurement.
{"formula": "NiCuAuZn", "space_group": "F-43m", "property": "Bader charges", "method": {"name": "r²SCAN, with Bader's analysis of the density", "program": "our DFT code", "known_error": "In our tests on over 100 crystals, our DFT code's and VASP's mean charges of an element differed by 0.01 e in the median, and by about 0.3 e at most, in perchlorates, where our DFT code's match a calculation with all the electrons."}, "notes": ["A Bader charge is not an oxidation state: in a salt it's usually smaller, and in an alloy it also counts how the atoms share the space.", "Our own script averages the atoms' charges, and gives any maximum of the density on a bond between two like atoms of a non-metal or metalloid to those atoms.", "Electrons between the atoms, as in an electride, count as an atom's unless the density has a maximum there.", "The values leave out spin–orbit coupling."], "values": {"mean_charges_e": {"Ni": 0.07, "Cu": 0.18, "Au": -0.65, "Zn": 0.4}, "mean_basin_volumes_Å3": {"Ni": 11.6, "Cu": 11.2, "Au": 18.3, "Zn": 11.6}}, "structure": {"cell": {"a": 5.955}, "sites": [["Ni", "4a", 0, 0, 0], ["Cu", "4b", 0.5, 0.5, 0.5], ["Au", "4c", 0.25, 0.25, 0.25], ["Zn", "4d", 0.75, 0.75, 0.75]], "relaxed_in": "r²SCAN", "starting_structure": "a calculated one from the Open Quantum Materials Database"}, "ground_state": {"method": "r²SCAN", "program": "our DFT code", "energy_above_hull_meV_per_atom": 85, "magnetic_order": "none"}, "run_times": {"this_property": ["Our DFT code, r²SCAN single point with Bader charges (4 atoms, 16×16×16 k-mesh): 32 s on 4 vCPUs (Intel Xeon)."]}}